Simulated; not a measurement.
{"formula": "Mn2Fe4Al2C", "space_group": "P4/mmm", "property": "magnetocrystalline anisotropy and orbital moments", "method": {"name": "r²SCAN with spin–orbit coupling, in the projected form, by second variation, summed by tetrahedra, without the spins' canting", "program": "dft", "known_error": "On 20 ferromagnetic metals in our tests, given their measured structures and orders, it had the measured easy direction for 16 and the anisotropy constant within a factor of two for 10, but another order can reverse its sign. r²SCAN has no unique form for spins that can tilt. On 60 random magnets with small cells, in the DFT code but with smearing, older PAW data and coarser k-meshes, the spin–orbit part in its multicollinear form, which we trust less, differed from the projected form's by a median of 21%, and had the other sign for 6."}, "notes": ["The anisotropy is for 0 K, and includes the dipolar energy. We haven't tested the orbital moments against measurements.", "An element's sites are numbered as they come in the structure.", "The remaining notes are on the crystal's structure and ground state.", "r²SCAN puts the magnetic metals Cr, Fe and Co too low in energy beside many of their compounds, so one that has been made can seem unstable, most of all where that element is among its competing phases.", "r²SCAN can give a metal moments that are too large, or that the real one lacks, and can choose the wrong order."], "caution": "Some of these results are doubtful; see the notes after them.", "values": {"anisotropy_constant_MJ_per_m3": -0.069, "anisotropy_energy_meV_per_magnetic_atom": -0.0077, "easy_plane_at_right_angles_to": "c", "direction_is_clear_of_the_k_point_error": false, "spin_magnetisation_T": 1.71, "orbital_moments_μB": {"spins along c": {"Mn": 0.023, "Fe1": 0.064, "Fe2": 0.055}, "spins along a": {"Mn": 0.019, "Fe1": 0.054, "Fe2": 0.06}}}, "structure": {"cell": {"a": 3.992, "c": 6.73}, "sites": [["Mn", "2e", 0, 0.5, 0.5], ["Fe", "2f", 0, 0.5, 0], ["Fe", "2g", 0, 0, 0.2162], ["Al", "2h", 0.5, 0.5, 0.2326], ["C", "1b", 0, 0, 0.5]], "relaxed_in": "r²SCAN", "starting_structure": "a calculated one, made by putting other elements into a structure from the Materials Project or the Crystallography Open Database and relaxing it with the learned potential PET-OMat"}, "ground_state": {"method": "r²SCAN", "program": "dft", "energy_above_hull_meV_per_atom": 41, "magnetic_order": "ferromagnetic"}, "notes_on_the_results": {"notes": ["Spin–orbit coupling is added to the collinear state by second variation. In r²SCAN the spin moments within atomic spheres are Mn 2.81, Fe1 2.71, Fe2 2.38, Al −0.15, C −0.23 μB. The magnetic atoms are taken to be those of Mn, Fe1 and Fe2.", "The spins come out lying in the plane at right angles to c. Along c they cost 0.0077 meV per magnetic atom more, so K = −0.069 MJ/m³, to within about 0.048 from the k-points and how they are summed. K is too near its error, so which direction is easier isn't settled.", "In meV per magnetic atom, the energy along a less that along c is made of +0.0046 from spin–orbit coupling in second variation with smearing, −0.0107 from removing the smearing and −0.0015 from the dipolar fields between the atoms (without a sample's shape). Half the change in each element's spin–orbit energy is Mn +0.0321, Fe −0.0268, Al +0.0008, C −0.0005. That splits what two elements cause together equally between them, and would add up to the first part if second order were exact. The shares leave out what removing the smearing adds, so they are at best a rough guide to which element causes the anisotropy.", "Orbital moments are means over a site's atoms, projected on orthogonalised (Löwdin) atomic orbitals, in second variation, and positive where parallel to the atom's spin.", "The anisotropy field 2|K|/M would be 0.101 T, but no field, magnetic hardness or energy product is given as a value, since K's sign isn't settled.", "The elements' parts nearly cancel, so second variation may be far off a self-consistent result.", "The dipolar part is summed over the spin density of the run without spin–orbit coupling. It leaves out each atom's field on itself, taking an atom to be all the points that lie nearest to it. With touching spheres as the atoms, it would be −0.0011 meV per magnetic atom, in place of −0.0015.", "In its projected form, r²SCAN sees the spin density only along the direction that is being tested, so a tilt of the spins away from that direction has no exchange field. Symmetry lets the spins cant when they lie along some of these directions. The projected form leaves out the energy of that canting, which can exceed the whole anisotropy, and reverse its sign.", "The finest k-mesh has 3,456 points. The directions' energies are summed on it by tetrahedra, which have no smearing but converge more slowly with the k-mesh. The density, the spin and orbital moments and the elements' shares have a Gaussian smearing of 0.1 eV. The PAW data and the cutoff, of 561 eV, are the defaults of the DFT code."]}, "run_times": {"this_property": ["r²SCAN single point (9 atoms, 432 k-points, spin-polarised): 29 s on 4 vCPUs (Intel Xeon).", "NumPy and SciPy, dipolar sum over the spin density: 7 s on 4 vCPUs (Intel Xeon).", "r²SCAN single point with force-theorem magnetic anisotropy, continued from the converged state (9 atoms, 432 k-points, 3,456-point k-mesh for the non-self-consistent bands, spin-polarised): 3.8 min on 4 vCPUs (Intel Xeon).", "Together these used 18 vCPU-minutes."]}}